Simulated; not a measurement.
{"property": "capture of carriers at a defect's level", "host": "monoclinic HfO₂", "formula": "HfO2", "space_group": "P2_1/c", "defect": "Mg on a site of Hf next to Y on a site of Hf", "symbol": "Mg_Hf–Y_Hf", "level": "(+2/+1)", "series": ["Capture at the levels of Mg_Hf–Y_Hf in monoclinic HfO₂", "Capture at the (+2/+1) level of Mg_Hf in monoclinic HfO₂, alone and with a neighbouring defect", "Capture at the (+2/+1) level of Y_Hf in monoclinic HfO₂, alone and with a neighbouring defect"], "method": "Every value is calculated by DFT, and not measured, in our plane-wave PAW DFT code. Each is under its method's name: the screened hybrid HSE06; DD-r²SCAN, which is r²SCAN with a share of 1/ε∞ = 0.22 of unscreened exact exchange; the middle-range hybrid HISS; or plain r²SCAN, whose gap is too narrow. The cell has 144 sites, on r²SCAN's lattice, with one mean-value k-point and smooth cutoffs centred on 510 eV (HSE06 and HISS) and 540 eV (DD-r²SCAN and r²SCAN). Each charge's start came from a search of many sites, shapes and spins in r²SCAN and HSE06, on an earlier build. HSE06 relaxed those starts. To find two states that a downhill path joins, one charge's structure is then given the other charge and relaxed. Each method relaxed both states at those spins, and followed each along the line through the minima, with closed shells kept unpolarised. Lower electronic states were searched for at both minima's structures, and not at the other points. The points take a looser SCF tolerance than the default, which moved a test's energy by under 0.2 meV. Where the carrier leaves its orbital on the defect, the difference of the two curves is extended as a straight line. Levels have Kumagai and Oba's correction (Phys. Rev. B 89, 195205), and count from that method's own band edges. The ions beyond the cell are added, as a second vibration that a point charge displaces, to the relaxation energies, Huang–Rhys factors, light, barriers and cross-sections. Cross-sections follow Alkauskas, Yan and Van de Walle (Phys. Rev. B 90, 075202), on each method's anharmonic curves. All take HSE06's electron–phonon coupling with the bands within 26 meV of the edge, uncorrected for the cell's charge, and a point charge's Sommerfeld factor at HSE06's harmonic mean mass. That analysis is by our own code. There is no spin–orbit coupling, dispersion term, vibrational entropy or narrowing of the gap by vibrations.", "lab_check": {"result": "This kind missed most of the marks that were set before it was compared with measurements. Only its levels passed. The figures are HSE06's, mostly for Si, Ge and GaN, and no gate oxide or silicon nitride was checked.", "levels": "Passed in HSE06 and DD-r²SCAN, and missed in the other two. 55 of 57 were found, and missed by 0.13 eV on average (10% of the gap), and by up to 0.67. DD-r²SCAN's missed by 0.13, HISS's by 0.18 and r²SCAN's by 0.28. Differences within a host missed by 0.14 eV, which is 90% of their mean size, though those over 0.2 eV had the right sign in 93% of pairs. The only three in oxides (Ga₂O₃ and ZnO) were all about 0.4 eV too shallow (34 to 71% of their depth). HSE06's gaps of GaN and AlN are 8% too narrow, and the other hybrids' 5 to 16% too wide. Oxides' gaps may be further off.", "relaxation_energies": "Missed. 20 were too large by 0.17 eV on average (53% of the measured mean), as an offset and not a factor, and the other hybrids' were larger still. In GaN about 0.07 eV of that comes from how the measured ones are defined. Changes within a host were good to 28%, and those over 0.1 eV had the right sign in 96% of pairs. Ten phonon energies were 37% too low, largely as they leave out the ions beyond the cell.", "light": "Missed. All 16 energies were too low, by 0.45 eV on average (17%; DD-r²SCAN's missed by 12% and HISS's by 11%) and by up to 1.3 in ZnO, though changes over 0.2 eV within a host all had the right sign. Ten widths in GaN were within 11% on average, but their order was unreliable.", "cross_sections": "Missed badly. 30 of 44 got a value. The 16 that release under three times their relaxation energy were off by a median factor of 10, and by up to 10⁵. The other 14 were off by a median factor of about 6,000, and by up to 10¹⁰ or more, nearly all too low, as were all 7 at attractive centres.", "barriers": "Missed. The cross-sections' own had a value for only 11, which missed by 0.02 eV on average, or as much as their size. Of the 16 classical barriers on the curves, 8 were under 0.1 eV, and the rest were 0.12 to 2.3 eV. So a high barrier or a small cross-section here doesn't show that the real capture is slow."}, "known_error": "A random sample, of 69 levels of 25 defects, was repeated in HSE06 in a cell about twice as large, at one k-point. In gaps over 2 eV the levels moved by 0.3% of the gap on average, the relaxation energies by 1.5% of their mean and the barriers by 5% of theirs. In narrower gaps those were 1.3%, 7% and 27%, the last mostly in a few cases. Cross-sections typically moved under twofold, but at worst by over 10⁵ (in Ge). By the later, fuller set of those repeats, about one in nine distances between the minima, and one in seven Huang–Rhys factors, moved by 10% or more. Searching 26 crossings in all coordinates changed their barriers by about 20% of their mean, and lowered 5 by over 0.1 eV. In a small cell, VASP's HSE06 repeated 172 sums of the two relaxation energies to 0.3% of their mean in the wider gaps, and to 0.5% in the narrower. In one more it ended in another electronic state, and was 55% higher. A barrier that rests on an extended curve is rough. Searching 61 defects again, with three times the random moves, found a lower state at 7 of their 183 stable charges (4%).", "definitions": "Q is the mass-weighted distance along the straight line from the higher charge's minimum (x = 0) to the lower's (x = 1). A charge's relaxation energy is its energy at the other's structure above its own minimum. Its phonon energy is from the cell's curvature along Q about that minimum, and its Huang–Rhys factor counts the phonons in its relaxation. A barrier on the curves is the least classical energy at which the two states meet, with the carrier at its band's edge. Tunnelling or a crossing off the line can make a real activation energy far lower, and a repulsive centre's field adds to it. Marcus's is (released − λ)²/4λ, for the mean relaxation energy λ, where the two are within twofold. A capture is inverted if it releases more than the final charge's relaxation energy. Light's energies are vertical ones, between the level and that band's edge. They're given where they lie in the gap and both charges keep the carrier on the defect, and don't show that it glows. A width is at half height, for a Gaussian. It takes one vibration along the line for all those in the cell, and so is narrower than they would give wherever soft and stiff ones both take part. A cross-section is for direct capture by many phonons alone, into one final structure, and is the coefficient over √(3kT/m), with the density-of-states mass. It leaves out capture through excited or hydrogen-like states, other vibrations, Auger capture and light, so a real one can be far larger. The carrier is taken to be in its band, though many oxides trap holes by themselves. A host's atom between the sites, with an empty site beside it, has sometimes just swung aside by about 1 Å, with its bonds whole. A small v is a vacancy.", "notes_with_values_in_HSE06_unless_they_name_another_method": ["In this host HSE06 traps a hole with no defect, about 0.11 eV from its band's edge. So a defect binds one only by as much as its level is deeper than that.", "Some of these results are doubtful; see the notes after them."], "band_gap_eV": {"HSE06": 5.72, "DD-r²SCAN": 6.58, "HISS": 6.58, "r²SCAN": 4.59}, "level_above_valence_band_eV": {"HSE06": 0.16, "DD-r²SCAN": 0.64, "HISS": 0.67}, "distance_between_the_minima_u½Å": {"HSE06": 3.3, "DD-r²SCAN": 3.5, "HISS": 3.65}, "longest_move_of_an_atom_Å": {"HSE06": 0.14, "DD-r²SCAN": 0.15, "HISS": 0.16}, "part_of_each_relaxation_energy_from_ions_beyond_the_cell_eV": 0.28, "states": [{"charge": 2, "net_spin_μB": 3, "structure_in_HSE06": "One Mg lies 0.43 Å from a 7-fold site of Hf, with 7 O at 2.00 to 2.58 Å. One Y lies on a 7-fold site of Hf, with 7 O at 2.14 to 2.40 Å. Those two atoms are 3.71 Å apart. Of the host's other atoms, these have drawn together: O–O from 2.79 to 1.31 Å. Of the host's other atoms, these have drawn apart: Hf–O from 2.14 to 2.97 Å.", "relaxation_is_a_rough_one_from_an_extended_curve_in": "HSE06, DD-r²SCAN and HISS", "relaxation_energy_eV": {"HSE06": 0.99, "DD-r²SCAN": 1.06, "HISS": 1.34}, "phonon_energy_meV": {"HSE06": 24, "DD-r²SCAN": 26, "HISS": 26}, "Huang_Rhys_factor": {"HSE06": 32.0, "DD-r²SCAN": 34.0, "HISS": 43.0}}, {"charge": 1, "net_spin_μB": 2, "structure_in_HSE06": "One Mg lies 0.41 Å from a 7-fold site of Hf, with 7 O at 1.97 to 2.55 Å. One Y lies on a 7-fold site of Hf, with 7 O at 2.14 to 2.40 Å. Those two atoms are 3.69 Å apart. Of the host's other atoms, these have drawn together: O–O from 2.79 to 1.31 Å. Of the host's other atoms, these have drawn apart: Hf–O from 2.14 to 2.97 Å.", "relaxation_energy_eV": {"HSE06": 1.26, "DD-r²SCAN": 1.37, "HISS": 1.48}, "phonon_energy_meV": {"HSE06": 28, "DD-r²SCAN": 28, "HISS": 28}, "Huang_Rhys_factor": {"HSE06": 38.0, "DD-r²SCAN": 42.0, "HISS": 45.0}}], "electron_capture": {"reaction": "Mg_Hf–Y_Hf(+2) + e⁻ → Mg_Hf–Y_Hf(+1)", "centre": "attractive", "energy_released_eV": {"HSE06": 5.56, "DD-r²SCAN": 5.94, "HISS": 5.91}, "barrier_rests_on_an_extended_curve_in": "HSE06, DD-r²SCAN and HISS", "barrier_on_the_curves_eV": {"HSE06": "over 2.5", "DD-r²SCAN": "over 2.5", "HISS": "over 2.5"}, "Marcus's_barrier_eV": {"HSE06": "over 2.5", "DD-r²SCAN": "over 2.5", "HISS": "over 2.5"}, "emitted_light_eV": {"HSE06": 4.3, "DD-r²SCAN": 4.56, "HISS": 4.43}, "its_width_at_0_K_eV": {"HSE06": 0.53, "DD-r²SCAN": 0.54, "HISS": 0.55}, "doubts_on_the_cross_section": "In HSE06 the capture releases over three times its relaxation energy, where one vibration gives far too little, and other routes usually take over. An attractive centre often captures much faster through its hydrogen-like states.", "direct_multiphonon_cross_section_at_300_K_cm²": {"HSE06": "under 1e-24", "DD-r²SCAN": "under 1e-24", "HISS": "under 1e-24"}, "in_HSE06": {"coupling_eV_per_u½Å": 0.012, "coupling_taken_at": "Mg_Hf–Y_Hf(+2)", "Sommerfeld_factor_at_300_K": 21.0}}, "hole_capture": {"reaction": "Mg_Hf–Y_Hf(+1) + h⁺ → Mg_Hf–Y_Hf(+2)", "centre": "repulsive", "energy_released_eV": {"HSE06": 0.16, "DD-r²SCAN": 0.64, "HISS": 0.67}, "barrier_rests_on_an_extended_curve_in": "HSE06 and DD-r²SCAN", "barrier_on_the_curves_eV": {"DD-r²SCAN": 0.06, "HISS": 0.09}, "Marcus's_barrier_eV": {"HSE06": 0.21, "DD-r²SCAN": 0.07, "HISS": 0.1}, "absorbed_light_that_frees_the_carrier_eV": {"HSE06": 1.42, "DD-r²SCAN": 2.02, "HISS": 2.15}, "direct_multiphonon_cross_section_at_300_K_cm²": {"HSE06": 1.4e-19, "DD-r²SCAN": 4.4e-17, "HISS": 8e-18}, "its_range_among_the_hybrids_in_decades": 2.5, "in_HSE06": {"coupling_eV_per_u½Å": 0.065, "coupling_taken_at": "Mg_Hf–Y_Hf(+2)", "Sommerfeld_factor_at_300_K": 0.0014, "coefficient_at_300_K_cm³_per_s": 9.6e-13, "cross_section_cm²": {"150 K": 3.1e-22, "450 K": 2.2e-18}, "its_activation_energy_near_300_K_eV": 0.2}}, "agreement_between_methods": {"the_level_lies": {"in the gap's lower half": "HSE06, DD-r²SCAN and HISS"}, "the_lower_barrier_on_the_curves_is": {"the hole's": "HSE06, DD-r²SCAN and HISS"}, "the_electron's_capture_is": {"inverted": "HSE06, DD-r²SCAN and HISS"}, "the_hole's_capture_is": {"not inverted": "HSE06, DD-r²SCAN and HISS"}, "range_of_λ_among_the_hybrids_as_percent_of_its_mean": 22}, "atoms_in_HSE06": {"orbital_that_takes_the_carrier": "By Löwdin's projections at x = 0.5 and one k-point, which can make like atoms differ, it has 54% on O14 (mostly p), 7% on O19 (mostly p), 7% on O16 (mostly p) and 6% on O13 (mostly p), and 15% on the half of the atoms that is furthest from the defect.", "bonds_and_near_distances_that_change_most_Å_from_+2_to_+1": ["Hf2–O14 2.199 → 2.052", "Hf2–O15 2.147 → 2.278", "Hf1–O14 2.282 → 2.153", "O14–Hf3 2.133 → 2.027", "O18–Hf3 2.157 → 2.241", "Hf3–O20 2.086 → 2.168"], "columns": "atom | place at x = 0, in Å from the defect's middle | move to x = 1, in Å | moments at x = 0 and 1, in μB | Bader charges likewise", "nearest_atoms": ["Mg1 | -1.44 0.10 -1.17 | 0.02 0.01 0.01 | 0.02 0.02 | 1.76 1.76", "Y1 | 1.44 -0.10 1.17 | 0.01 -0.01 0.00 | 0.02 0.02 | 2.27 2.26", "O1 | -1.90 -1.25 -2.57 | 0.09 0.01 0.04 | 0.02 0.00 | -1.43 -1.44", "O2 | -2.20 -1.32 0.14 | 0.01 0.02 0.01 | 0.01 0.01 | -1.44 -1.44", "O3 | 0.42 -0.78 -0.83 | 0.03 0.00 0.00 | 0.84 0.83 | -0.86 -0.86", "O4 | -2.59 1.40 0.00 | 0.00 0.01 0.01 | 0.00 0.00 | -1.45 -1.45", "O5 | -2.05 1.38 -2.71 | -0.04 -0.02 0.00 | 0.01 0.01 | -1.44 -1.45", "O6 | 0.15 -1.67 1.84 | 0.00 0.00 0.00 | 0.03 0.03 | -1.36 -1.37", "O7 | 2.14 1.40 2.59 | 0.00 0.00 0.00 | 0.00 0.00 | -1.41 -1.41", "O8 | 2.94 -1.29 0.04 | 0.01 0.00 0.00 | 0.00 0.01 | -1.41 -1.42", "O9 | 2.57 -1.22 2.79 | 0.00 -0.01 0.00 | 0.00 0.00 | -1.41 -1.41", "O10 | 0.03 1.86 -0.98 | 0.00 -0.01 0.00 | 0.42 0.42 | -0.46 -0.47", "O11 | 2.60 1.48 -0.12 | 0.00 -0.01 -0.01 | 0.01 0.01 | -1.39 -1.39", "O12 | 0.01 1.64 0.31 | 0.00 -0.02 0.00 | 0.42 0.42 | -0.46 -0.46", "Hf1 | -3.30 -2.37 -1.44 | -0.01 0.05 -0.06 | 0.00 0.00 | 2.77 2.77", "O13 | -4.46 -0.81 -0.82 | -0.01 0.01 0.05 | 0.04 0.00 | -1.34 -1.36", "Hf2 | -2.76 -0.06 -4.14 | -0.09 -0.10 0.04 | 0.00 0.00 | 2.78 2.77", "O14 | -4.17 -1.57 -3.39 | 0.08 -0.06 0.01 | 0.75 0.00 | -0.85 -1.35", "O15 | -1.76 1.42 -5.33 | -0.01 0.00 0.00 | 0.00 0.00 | -1.40 -1.40", "O16 | -4.55 0.91 -4.35 | -0.01 0.05 -0.04 | 0.04 0.00 | -1.34 -1.36", "O17 | -3.58 -0.83 -5.94 | 0.00 0.02 -0.04 | 0.03 0.00 | -1.34 -1.36", "O18 | -6.91 -3.79 -5.31 | 0.02 0.02 0.00 | 0.00 0.00 | -1.40 -1.41", "Hf3 | -5.89 -2.79 -3.69 | 0.13 0.06 0.01 | 0.00 0.00 | 2.76 2.77", "O19 | -4.54 -4.13 -4.42 | -0.03 -0.09 0.01 | 0.05 0.00 | -1.34 -1.36", "O20 | -7.37 -3.88 -2.69 | 0.03 0.03 0.00 | 0.00 0.00 | -1.40 -1.41"]}, "curves_in_HSE06": {"columns": "x | Q in u½Å | the cell's energy in eV above its own minimum, of Mg_Hf–Y_Hf(+2) | of Mg_Hf–Y_Hf(+1). Brackets mark a point that the curve leaves out, as one charge's electrons are changing their state there or before it, and a dash one that wasn't obtained.", "points": ["-1.73 | -5.71 | 2.603 | –", "-1.28 | -4.22 | 1.404 | –", "-0.85 | -2.80 | 0.608 | –", "-0.44 | -1.45 | 0.160 | (1.530)", "0.00 | 0.00 | 0.000 | 0.975", "0.25 | 0.83 | 0.047 | 0.557", "0.50 | 1.65 | 0.170 | 0.251", "0.75 | 2.48 | (0.313) | 0.064", "1.00 | 3.30 | (0.387) | 0.000", "1.37 | 4.53 | (0.541) | 0.148", "1.75 | 5.76 | (0.980) | 0.611", "2.12 | 6.98 | – | 1.412", "2.50 | 8.24 | – | 2.615"]}, "host_crystal": {"primitive_cell_Å": ["5.1136 0.0000 -0.0068", "0.0000 5.1816 0.0000", "-0.8647 0.0000 5.2237"], "supercell_matrix": [[-1, 2, -1], [1, 2, 1], [2, -1, -1]], "nearest_image_Å": 12.4, "means_over_directions_in_r²SCAN": {"optical_permittivity": 4.55, "static_permittivity": 17.6, "mean_longitudinal_optical_phonon_meV": 83}, "masses_of_one_band_and_valley_in_HSE06": {"electron": {"density_of_states": 1.6, "harmonic_mean": 1.3}, "hole": {"density_of_states": 3.1, "harmonic_mean": 2.7}}}, "notes_on_the_results": {"notes_with_values_in_HSE06_unless_they_name_another_method": ["The search for starts, in HSE06 or r²SCAN, met a state a little under its own lowest Mg_Hf–Y_Hf(+2), at this charge or another, in which the host had rearranged further or another defect had formed. That state wasn't taken as a start.", "The search for starts, in HSE06 or r²SCAN, met a state well under its own lowest Mg_Hf–Y_Hf(+1), at this charge or another, in which the host had rearranged further or another defect had formed. That state wasn't taken as a start.", "In r²SCAN a carrier spread over the cell on relaxing, so there are no values.", "With no defect, this host traps two holes in HSE06 as an O–O bond, and this level is little deeper than that, if at all. "]}, "run_times": ["HSE06 relaxation and search for lower electronic states in our DFT code, 3 runs (144 atoms): 48 to 58 s each on one H100.", "HSE06 in our DFT code: both charges' relaxations, the points of both curves, and the searches for lower electronic states (144 atoms): 357 s on one H100.", "HSE06 relaxation of the perfect supercell, and band edges in the primitive cell, in our DFT code (144 atoms): 19 s on one H200.", "HSE06 electron–phonon couplings with the band edges in our DFT code (144 atoms): 144 s on one H100.", "DD-r²SCAN in our DFT code: both charges' relaxations, the points of both curves, and the searches for lower electronic states (144 atoms): 457 s on one H100.", "DD-r²SCAN relaxation of the perfect supercell, and band edges in the primitive cell, in our DFT code (144 atoms): 17 s on one H200.", "HISS in our DFT code: both charges' relaxations, the points of both curves, and the searches for lower electronic states (144 atoms): 449 s on one H100.", "HISS relaxation of the perfect supercell, and band edges in the primitive cell, in our DFT code (144 atoms): 49 s on one H200.", "r²SCAN in our DFT code: both charges' relaxations, the points of both curves, and the searches for lower electronic states (144 atoms): 2,626 s on 32 vCPUs (AMD EPYC 9755).", "r²SCAN relaxation of the perfect supercell, and band edges in the primitive cell, in our DFT code (144 atoms): 20 s on 32 vCPUs (AMD EPYC)."]}